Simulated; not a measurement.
{"property": "XPS core-level shifts at a defect", "host": "rock-salt MgO", "formula": "MgO", "space_group": "Fm-3m", "defect": "Al on a site of Mg next to Li on a site of Mg", "symbol": "Al_Mg–Li_Mg(0)", "charge": 0, "series": ["Core-level shifts of Al in rock-salt MgO", "Core-level shifts of Li in rock-salt MgO", "Core-level shifts of the host's atoms around a guest on a site of Mg next to Li on a site of Mg in rock-salt MgO"], "method": "Every value is calculated by DFT, and not measured, in the plane-wave PAW program VASP 6.6.1. The cell has 160 sites, on a lattice from r²SCAN in our DFT code, with one mean-value k-point, a cutoff of 410 eV and the PAW files Al_GW, Li_GW, Mg_GW and O. The start is the lowest state of this charge in an earlier search of many sites, shapes and spins, in r²SCAN and HSE06. Its relaxation is in the meta-GGA r²SCAN, as a closed shell. That state's bonds, charges and core levels are used to choose at most three atoms, within 5.5 Å of the defect. On that structure, r²SCAN, the screened hybrid HSE06 and the GGA PBEsol give each one's binding energy as the difference of two total energies (ΔSCF), without and with a whole core hole. Its electron leaves the cell, the valence electrons relax, and the atoms and the other core electrons are held. The hole has no spin, and there is no spin–orbit coupling. Such an energy holds a constant of the PAW file, so only its shift is given, from a reference in the same supercell. Our own code aligns each cell with the perfect one by its far atoms' core levels, and takes out the potential of a charged defect's images, as Kumagai and Oba's point charges (Phys. Rev. B 89, 195205) in the crystal's calculated static permittivity. Bader charges are from critic2, with the smooth valence density summed in the whole density's basins, so they can differ from all-electron ones. The warm-ups start from neutral atoms' density, which in a charged cell draws a harmless warning from VASP's mixer (BRMIX).", "definitions": "A positive shift is to a higher binding energy. It's that between two peaks of one sample, with one Fermi level, in the limit of few defects. A defect that moves the Fermi level also moves all the peaks together, which isn't counted. A charged defect's own potential is counted, with no screening by free carriers or by a nearby defect of the other sign. The initial-state part is from the Kohn–Sham core level in the ground state, and the screening part is the rest, which is negative where the electrons screen the hole better than at the reference. The final state is the one that an SCF with a closed shell reached, and there are no satellites, widths or intensities. Few atoms lie beside a dilute defect, so a shift doesn't show that its peak could be seen. A small v is a vacancy.", "lab_check": "This method missed its lab check, whose mark was a mean miss of 25%. On 36 shifts of a host's atom with one or two known bonds changed, r²SCAN's mean miss was 0.63 eV, or 56% of the measured shifts' mean size (59% in HSE06 and 52% in PBEsol). Of the 34 that were measured at 0.3 eV or more, it gave 33 the right sign and 1 almost no shift, but it gave the smaller shift of Si–H in silicon the wrong sign. All are lines of O, C, Si, Ge or As, so no metal's line was checked, and none was measured at a lone defect in a bulk crystal. They are of the same bond at a surface, at an interface or in a film, where its strain, screening and charge differ. Our shift was too large in 13 of the 14 where our defect was charged (mostly O–H), and too small in 15 of the 22 where it was neutral. On 6 shifts between two forms of a guest, mostly in heavily doped or implanted samples, r²SCAN's mean miss was 2.55 eV (89%), with every sign right. Most of that miss is from two shifts in SiO₂ between forms of opposite charge, which it made about 2.5 times too large.", "known_error": "In our tests in r²SCAN, a cell about twice as large moved 35 shifts at 16 charged defects by a mean 0.02 eV (1.5% of their mean size) and at most 0.08, and 12 shifts at 6 neutral ones by a mean 0.04 eV (6%) and at most 0.15, at a deep defect in silicon. A cutoff of 600 eV with harder PAW files for the light elements moved 20 shifts by a mean 0.01 eV (0.7%). Like atoms' core levels in the perfect cells differ by up to 0.04 eV, and mostly by under 0.01, so a shift of under 0.1 eV means little. Searching 61 defects again, with three times the random moves, found a lower state at 7 of their 183 stable charges (4%).", "notes": ["In our tests on a few gas molecules, the frozen core of this PAW file for Al put two Al 2p shifts a mean 0.15 eV (12%) off all-electron ΔSCF's in PySCF."], "lines": [{"line": "Al 2p", "atom": "Al1", "which": "the defect's own Al", "neighbours_in_r²SCAN": "6 O at 1.93 to 2.02 Å", "Bader_charge_in_r²SCAN_e": 2.5, "against": "the line of Al_Mg(+1) in the same crystal", "shift_eV": {"r²SCAN": -0.43, "HSE06": -0.42, "PBEsol": -0.42}, "agreement_between_methods": "The three methods agree on the sign. They span 0.01 eV, or 2% of their mean size.", "parts_in_r²SCAN_eV": {"initial_state": -0.43, "screening": 0.0}, "alignment_and_images_included_in_r²SCAN_eV": -0.42, "reference_sites_in_r²SCAN": [{"neighbours": "6 O at 1.97 Å", "Bader_charge_e": 2.5}]}, {"line": "Li 1s", "atom": "Li2", "which": "the defect's own Li", "neighbours_in_r²SCAN": "6 O at 2.13 to 2.18 Å", "Bader_charge_in_r²SCAN_e": 0.86, "against": "the line of Li_Mg(-1) in the same crystal", "shift_eV": {"r²SCAN": 0.39, "HSE06": 0.38, "PBEsol": 0.38}, "agreement_between_methods": "The three methods agree on the sign. They span 0.01 eV, or 3% of their mean size.", "parts_in_r²SCAN_eV": {"initial_state": 0.38, "screening": 0.01}, "alignment_and_images_included_in_r²SCAN_eV": 0.38, "reference_sites_in_r²SCAN": [{"neighbours": "6 O at 2.16 Å", "Bader_charge_e": 0.86}]}, {"line": "O 1s", "atom": "O4", "which": "the O whose bonds the defect changes most, or one of several such, which is on or near a site of its own, 1.9 Å from the nearest part of the defect", "neighbours_in_r²SCAN": "1 Al at 1.93 Å, 4 Mg at 2.06 to 2.22 Å and 1 Li at 2.18 Å", "Bader_charge_in_r²SCAN_e": -1.67, "against": "the line of O in the perfect crystal", "shift_eV": {"r²SCAN": 0.07, "HSE06": 0.08, "PBEsol": 0.07}, "agreement_between_methods": "The three methods agree that it's within 0.1 eV of zero. They span 0.01 eV.", "parts_in_r²SCAN_eV": {"initial_state": 0.09, "screening": -0.02}, "alignment_and_images_included_in_r²SCAN_eV": -0.04, "reference_sites_in_r²SCAN": [{"neighbours": "6 Mg at 2.10 Å", "Bader_charge_e": -1.67}]}], "structure_in_r²SCAN": {"shape": "One Al lies on a 6-fold site of Mg, with 6 O at 1.93 to 2.02 Å. One Li lies on a 6-fold site of Mg, with 6 O at 2.13 to 2.18 Å. Those two atoms are 2.96 Å apart.", "largest_force_eV_per_Å": 0.03, "triplet_above_the_closed_shell_at_this_structure_and_k_point_eV": 6.12, "nearest_and_most_shifted_atoms": {"columns": "atom, x, y and z (Å from the defect's middle), Bader charge (e), and initial-state shift (eV; Al 2p, Li 1s, Mg 2p and O 1s) from its own site in the perfect crystal, or for one of the defect's own atoms from its reference", "rows": ["Al1 -1.044 0.000 1.046 +2.50 -0.43", "Li2 1.045 0.000 -1.046 +0.86 +0.38", "O3 0.886 0.000 1.129 -1.67 +0.09", "O4 -1.127 0.000 -0.885 -1.67 +0.09", "O5 -1.079 -1.977 1.081 -1.68 +0.43", "O6 -1.079 1.978 1.081 -1.68 +0.44", "O7 -3.062 0.001 1.087 -1.68 +0.38", "O8 -1.085 0.000 3.064 -1.68 +0.39", "O9 1.013 0.000 -3.173 -1.66 -0.41", "O10 3.173 0.000 -1.015 -1.66 -0.42", "O11 1.020 2.161 -1.019 -1.66 -0.45", "O12 1.020 -2.161 -1.019 -1.66 -0.45", "Mg13 3.092 0.000 -3.093 +1.67 -0.13", "Mg14 1.026 2.073 -3.093 +1.67 -0.15", "Mg15 1.027 -2.073 -3.093 +1.67 -0.15", "Mg16 3.094 2.074 -1.026 +1.67 -0.14"]}, "references": {"Al_Mg(+1)": "One Al lies on a 6-fold site of Mg, with 6 O at 1.97 Å.", "Li_Mg(-1)": "One Li lies on a 6-fold site of Mg, with 6 O at 2.16 Å."}, "primitive_cell_Å": ["2.1019 -2.1019 0.0000", "-2.1019 0.0000 -2.1019", "2.1019 2.1019 0.0000"], "supercell_matrix": [[1, 4, 5], [-1, -2, 3], [3, -2, -1]], "nearest_image_Å": 12.6}, "run_times": ["r²SCAN relaxation in VASP, with core levels and a triplet's single point, 3 runs (160 atoms): 330 to 445 s each on 16 vCPUs (AMD EPYC).", "r²SCAN relaxation of the perfect cell in VASP, with core levels and Bader charges (160 atoms): 262 s on 16 vCPUs (AMD EPYC).", "r²SCAN single point in VASP, and its Bader charges in critic2, 4 runs (160 atoms): 197 to 300 s each on 16 vCPUs (AMD EPYC, Intel Xeon).", "r²SCAN single points without a core hole and with each, in VASP, from a semilocal warm-up, 4 runs (160 atoms): 268 to 598 s each on 16 vCPUs (AMD EPYC, Intel Xeon).", "HSE06 single point without a core hole, in VASP, from a semilocal warm-up, 4 runs (160 atoms): 462 to 864 s each on 16 vCPUs (AMD EPYC, Intel Xeon).", "HSE06 single point with a core hole, in VASP, from a semilocal warm-up, 6 runs (160 atoms): 565 to 810 s each on 16 vCPUs (AMD EPYC, Intel Xeon).", "PBEsol single points without a core hole and with each, in VASP, from a semilocal warm-up, 4 runs (160 atoms): 115 to 320 s each on 16 vCPUs (AMD EPYC).", "PBEsol single point without a core hole, in VASP, from a semilocal warm-up (160 atoms): 59 s on 16 vCPUs (AMD EPYC)."]}